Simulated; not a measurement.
{"reaction": "Ge(dmp)2 → Ge(dmp) + dmp", "what": "Loss of dmp from bis(3-dimethylaminopropyl)germanium as a radical, in the gas", "ligands": {"dmp": "3-dimethylaminopropyl"}, "about": "Each species is calculated as one uncharged molecule in vacuum, in its lowest form found, whatever its form in a real solid, liquid or vapour. Molecules are chosen to fill series, and some have never been made.", "series": ["Loss of dmp from M(dmp)2 as a radical, in the gas", "Loss of X from GeX2 as a radical, in the gas"], "method": {"program": "The DFT code, in Gaussian basis sets, with all electrons and scalar relativity (X2C).", "structures": "Shapes, conformers and spins were searched with the learned potential OrbMol-v2. The lowest few of each spin were then relaxed in PBE0-D3(BJ), which also gave the harmonic vibrations. That used x2c-TZVPPall on C and H, and the energies' basis on other atoms.", "energies": "Single points on those structures, each with a search for lower electronic states, in x2c-TZVPPall (quadruple zeta from K on) with added diffuse functions, and with no counterpoise correction. Open shells are unrestricted, and so is a singlet where that lowers it. Each species has the spin that is lowest in ωB97M-V, which is the main method. ωB97M(2) is a double hybrid.", "CCSD(T)": "On restricted Hartree–Fock orbitals, in x2c-TZVPPall, plus MP2's change on going to x2c-QZVPPall with added diffuse functions. Hf to Hg instead have cc-pwCVTZ-PP and cc-pwCVQZ-PP, with core potentials. The valence is correlated, with any shells just under it, and the rest is frozen. It isn't extrapolated to a complete basis.", "thermal_terms": "An ideal gas at 1 bar, of rigid rotors with PBE0-D3(BJ)'s unscaled harmonic vibrations. The entropy of modes under about 100 cm⁻¹ is damped by Grimme's formula. Only one conformer counts, so entropies and free energies of floppy molecules are rough. All the methods share these terms, and the spin–orbit shift.", "charges_and_bond_orders": "Intrinsic charges and spin populations come from the DFT code's own form of intrinsic atomic orbitals, and bond orders are Wiberg–Mayer indices in similar orbitals.", "spin_orbit_coupling": "Only degenerate radicals' first-order lowering is counted, from their PBE0 orbitals, or for a free atom from the DFT code's built-in PBE atom."}, "check_against_measurements": "This reaction counts as unchecked, as the check had too few cases like it. On 36 measured main-group bond enthalpies (nearly all to H, halogens or alkyls, and none of them to Ga or In), ωB97M-V is off by a mean of 10 kJ/mol (3.1%), and passes the marks that were set beforehand.", "check_of_the_search": "Of 139 random reactions that were searched again, with 2.5 times the effort and other random starts, 0 of 263 species and 2 of 32 saddles came out over 4 kJ/mol lower. The largest fall in a barrier was 41 kJ/mol (13%). The reaction enthalpies moved by a mean of 0.1 kJ/mol (0.04%). That leaves out 1 whose repeat hadn't ended.", "products_less_reactants": {"enthalpy_at_298_K_kJ_per_mol": {"ωB97M-V": 281.0, "PBE0-D3(BJ)": 266.5, "r²SCAN-D4": 253.4, "ωB97M(2)": 286.4, "CCSD(T)": 280.4}, "agreement": "The 5 values agree on its sign. They span 33 kJ/mol, or 12% of ωB97M-V's.", "its_parts_kJ_per_mol": {"ωB97M-V electronic energy": 293.9, "spin–orbit shift": 0.0, "PBE0-D3(BJ) zero-point energy": -15.6, "heating to 298 K": 2.6}, "PBE0-D3(BJ)_entropy_at_298_K_J_per_mol_K": 227, "ωB97M-V_Gibbs_energy_at_1_bar_kJ_per_mol": {"298 K": 213, "500 K": 166, "700 K": 119}, "D3(BJ)_dispersion's_part_of_PBE0's_value_kJ_per_mol": 25.7}, "the_broken_bond_in_PBE0-D3(BJ)": {"ligand": "dmp", "binds": "by 1 of its 2 possible donor atoms", "distances_Å": {"Ge–C": 2.045, "Ge–N": 2.488}, "sum_of_those_bonds'_orders": 1.15, "relaxed_force_constant_N_per_m": 179, "ligand's_intrinsic_charge_e": -0.13, "ligand's_Bader_charge_e": -0.41, "electronic_energy_to_part_the_unrelaxed_fragments_kJ_per_mol": 335, "their_relaxation_afterwards_kJ_per_mol": {"the rest": -12, "the ligand": -45}}, "ceilings_on_the_rate": {"method": "A rough ceiling, as no path was searched: the equilibrium constant, times the rate at which the two products would rejoin if every collision of hard spheres 5 Å across did so, and at most kT/h. A barrier to rejoining, a change of spin or the need to line up makes the real rate lower, perhaps by powers of ten. It's the forward rate alone, in the high-pressure limit, so a small molecule at a reactor's pressure can be far slower, and a surface far faster. The rates aren't checked against measurements, and an error of 10 kJ/mol changes one 8-fold at 300 °C. The methods share their entropies, whose error can be tenfold too, and isn't in the spread.", "200 °C": {"log10_of_the_rate_per_s": {"ωB97M-V": -9.3, "PBE0-D3(BJ)": -7.7, "r²SCAN-D4": -6.3, "ωB97M(2)": -9.9, "CCSD(T)": -9.2}, "spread_across_methods_in_powers_of_ten": 3.6, "in_ωB97M-V": {"set_by": "the products' parting", "ΔH_kJ_per_mol": 280, "log10_of_the_prefactor_of_exp(−ΔH/RT)_per_s": 21.6}}, "300 °C": {"log10_of_the_rate_per_s": {"ωB97M-V": -3.9, "PBE0-D3(BJ)": -2.6, "r²SCAN-D4": -1.4, "ωB97M(2)": -4.4, "CCSD(T)": -3.8}, "spread_across_methods_in_powers_of_ten": 3.0, "in_ωB97M-V": {"set_by": "the products' parting", "ΔH_kJ_per_mol": 280, "log10_of_the_prefactor_of_exp(−ΔH/RT)_per_s": 21.6}}, "400 °C": {"log10_of_the_rate_per_s": {"ωB97M-V": -0.1, "PBE0-D3(BJ)": 1.0, "r²SCAN-D4": 2.1, "ωB97M(2)": -0.5, "CCSD(T)": 0.0}, "spread_across_methods_in_powers_of_ten": 2.6, "in_ωB97M-V": {"set_by": "the products' parting", "ΔH_kJ_per_mol": 279, "log10_of_the_prefactor_of_exp(−ΔH/RT)_per_s": 21.5}}}, "species": [{"species": "Ge(dmp)2", "name": "bis(3-dimethylaminopropyl)germanium", "formula": "C10H24GeN2", "spin": "singlet", "spins_tried": ["singlet", "triplet"], "starts_relaxed": {"by the learned potential": 38, "by DFT, until clearly higher": 7}, "in_PBE0-D3(BJ)": {"bonds_to_the_centre": [{"ligand": "dmp", "count": 1, "binds": "by 2 of its 2 possible donor atoms", "distances_Å": {"Ge–C": 2.047, "Ge–N": 2.43}, "sum_of_those_bonds'_orders": 1.18, "ligand's_intrinsic_charge_e": -0.12}, {"ligand": "dmp", "count": 1, "binds": "by 1 of its 2 possible donor atoms", "distances_Å": {"Ge–C": 2.045, "Ge–N": 2.488}, "sum_of_those_bonds'_orders": 1.15, "relaxed_force_constant_N_per_m": 179, "ligand's_intrinsic_charge_e": -0.13}], "angles_degrees": {"C–Ge–C": [96], "C–Ge–N": [80, 90]}, "centre's_charge_e": {"intrinsic": 0.25, "Bader": 0.81}, "dipole_moment_D": 0.61, "highest_filled_level_eV": -4.57, "orbital_gap_eV": 4.37, "zero_point_energy_kJ_per_mol": 884.1, "entropy_at_298_K_J_per_mol_K": 528, "strongest_harmonic_infrared_bands_[cm⁻¹,km/mol]": [[1499, 86], [2974, 132], [2986, 438], [3023, 122], [3034, 109]], "atoms_Å": "Ge 0.000 0.000 0.000; C 1.941 -0.551 0.347; C 2.047 -1.352 1.637; C 0.952 -2.399 1.715; N -0.367 -1.781 1.612; C -0.741 -1.086 2.833; C -1.394 -2.743 1.260; H 2.305 -1.153 -0.493; H 2.575 0.336 0.408; H 3.014 -1.858 1.731; H 1.978 -0.686 2.503; H 1.027 -3.002 2.634; H 1.056 -3.084 0.868; H -0.820 -1.782 3.680; H -0.010 -0.315 3.071; H -1.700 -0.590 2.682; H -1.126 -3.254 0.337; H -2.341 -2.224 1.105; H -1.534 -3.495 2.051; C -0.323 -1.318 -1.530; C 0.355 -0.852 -2.810; C 0.112 0.627 -3.032; N 0.674 1.411 -1.934; C 2.102 1.611 -2.093; C 0.002 2.688 -1.783; H 0.051 -2.308 -1.252; H -1.401 -1.413 -1.695; H 0.004 -1.401 -3.691; H 1.432 -1.038 -2.754; H -0.967 0.808 -3.046; H 0.512 0.974 -3.997; H 2.325 2.223 -2.981; H 2.501 2.119 -1.215; H 2.613 0.656 -2.191; H 0.426 3.226 -0.935; H -1.055 2.521 -1.576; H 0.104 3.312 -2.683"}}, {"species": "Ge(dmp)", "name": "(3-dimethylaminopropyl)germanium", "formula": "C5H12GeN", "spin": "doublet", "⟨S²⟩_in_ωB97M-V": 0.753, "spins_tried": ["doublet", "quartet"], "starts_relaxed": {"by the learned potential": 50, "by DFT, until clearly higher": 2}, "in_PBE0-D3(BJ)": {"bonds_to_the_centre": [{"ligand": "dmp", "count": 1, "binds": "by 2 of its 2 possible donor atoms", "distances_Å": {"Ge–C": 2.039, "Ge–N": 2.201}, "sum_of_those_bonds'_orders": 1.42, "ligand's_intrinsic_charge_e": 0.01}], "angles_degrees": {"C–Ge–N": [84]}, "centre's_charge_e": {"intrinsic": -0.01, "Bader": 0.35}, "centre's_intrinsic_spin_population": 0.99, "dipole_moment_D": 4.19, "highest_filled_level_eV": -3.75, "orbital_gap_eV": 3.03, "zero_point_energy_kJ_per_mol": 441.9, "entropy_at_298_K_J_per_mol_K": 386, "strongest_harmonic_infrared_bands_[cm⁻¹,km/mol]": [[1498, 36], [3010, 41], [3019, 105], [3030, 81], [3039, 34]], "atoms_Å": "Ge 0.000 0.000 0.000; C -1.409 1.186 0.875; C -0.754 1.916 2.039; C 0.107 0.933 2.804; N 1.078 0.295 1.896; C 2.226 1.168 1.649; C 1.540 -0.987 2.426; H -2.239 0.569 1.235; H -1.817 1.885 0.142; H -0.138 2.743 1.672; H -1.479 2.360 2.731; H -0.529 0.138 3.201; H 0.636 1.393 3.649; H 2.797 1.326 2.573; H 1.887 2.126 1.263; H 2.869 0.710 0.898; H 0.688 -1.651 2.559; H 2.054 -0.850 3.385; H 2.227 -1.445 1.716"}}, {"species": "dmp", "name": "3-dimethylaminopropyl radical", "formula": "C5H12N", "smiles": "[CH2]CCN(C)C", "spin": "doublet", "⟨S²⟩_in_ωB97M-V": 0.753}], "run_times": ["search over shapes, conformers and spins, with the learned potential OrbMol-v2, 3 runs (18 to 37 atoms): 28 to 360 s each on 4 vCPUs (AMD EPYC).", "PBE0-D3(BJ) relaxations and vibrations, in the DFT code (37 atoms): 965 s on 16 vCPUs (Intel Xeon).", "single points in four functionals, with PBE0's charges and bond orders, in the DFT code (37 atoms): 270 s on 16 vCPUs (AMD EPYC).", "PBE0-D3(BJ) relaxations and vibrations, in the DFT code, 2 runs (18 to 19 atoms): 72 to 266 s each on 8 vCPUs (AMD EPYC).", "single points in four functionals, with PBE0's charges and bond orders, in the DFT code, 2 runs (18 to 19 atoms): 45 to 177 s each on 8 vCPUs (AMD EPYC).", "CCSD(T) in a triple-zeta basis, and MP2 in a quadruple-zeta one, in the DFT code (37 atoms): 72 s on one H200.", "CCSD(T) in a triple-zeta basis, and MP2 in a quadruple-zeta one, in the DFT code, in which at least one calculation stopped for want of memory (19 atoms): 227 s on 16 vCPUs (AMD EPYC).", "CCSD(T) in a triple-zeta basis, and MP2 in a quadruple-zeta one, in the DFT code (19 atoms): 1,196 s on 32 vCPUs (AMD EPYC).", "CCSD(T) in a triple-zeta basis, and MP2 in a quadruple-zeta one, in the DFT code (18 atoms): 506 s on 16 vCPUs (AMD EPYC).", "PBE0-D3(BJ) single points of the two unrelaxed fragments, in the DFT code (19 atoms): 17 s on 8 vCPUs (AMD EPYC)."]}